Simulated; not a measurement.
{"material": "SrZr₀.₇₅Hf₀.₂₅O₃/KTaO₃ on SrZr₀.₇₅Hf₀.₂₅O₃(001)", "family": "junctions of perovskite oxides", "design": {"substrate": "SrZr0.75Hf0.25O3", "face": "001", "first": "SrZr0.75Hf0.25O3", "second": "KTaO3"}, "junction": "SrZr₀.₇₅Hf₀.₂₅O₃/KTaO₃ on SrZr₀.₇₅Hf₀.₂₅O₃(001)", "structure": "perovskite", "substrate": "SrZr₀.₇₅Hf₀.₂₅O₃", "face": "(001)", "method": {"program": "dft", "version": "0.2.0 for most permittivities and relaxations of superlattices", "settings": "PAW at 520 eV. Each layer is relaxed in r²SCAN as a strained bulk crystal. Its band edges are those of a dielectric-dependent hybrid, which is PBE0 with its share of exact exchange set once to the inverse of the layer's electronic permittivity in r²SCAN. r²SCAN adds the shifts from a finer k-mesh and from spin–orbit coupling. The potentials at the atoms of an r²SCAN superlattice line up the two layers, whose middles are held while the interfaces relax, and the barriers are the mean of its two interfaces'."}, "check_against_measurements": {"summary": "The barrier for holes was compared with five measured junctions (Schafranek et al., 2011; Treske et al., 2015; Baniecki et al., 2017; Kim et al., 2019; Hoffmann et al., 2026), which are too few for a verdict. Two of the five are photoemission values that their authors think 0.3 and 0.4 eV too small, and two more junctions were left out since laboratories disagree. Its mean error was 0.58 eV in a value, more than the measured values' mean size of 0.34 eV, and 0.43 eV in a change between two junctions, which beats predicting no change (0.73 eV) only through one of the five. Two barriers calculated as 1.1 eV were measured as 0.16 and 0.30 eV, and one calculated as −0.54 eV as 0.15 eV. HSE06, which hadn't been chosen beforehand, did better on the same five, with 0.37 eV in a value and 0.16 eV in a change. The barrier for electrons did worse than predicting no change, with a mean error of 1.2 eV on six junctions, whose values were derived from valence offsets and gaps, or from tunnelling fits that their authors call underestimates (Kim et al., 2017 and 2019; Cho et al., 2021). Alloys and the gaps are unchecked.", "properties": {"barrier for holes": {"bar": "missed, with too few cases, an error in a change of 0.43 eV, against a bar of 0.35 and 0.73 for predicting no change, and an error in a value of 0.58 eV, against a bar of 0.17", "least_change_taken_as_resolved": "0.75 eV"}}, "failed": {"barrier for electrons": "an error in a change of 0.83 eV, against a bar of 0.13 and 0.27 for predicting no change"}}, "warnings": "An alloy is one small ordered cell, the interfaces are undoped, and the atoms don't vibrate. Whether a layer could be grown, or would relax its strain, separate or take another structure, is untested. Each bulk layer keeps a centre of inversion, so a ferroelectric is calculated unpolarised. The superlattice's free planes can polarise. In five junctions with a titanate, barring their moves in the plane changed the r²SCAN line-up by up to 0.05 eV. Relaxed in the DFT code's r²SCAN, eleven alloys' lattice constants lay from 0.1% below to 0.8% above the interpolated ones, so an alloy's strains can be out by that much. Two B cations in equal amounts are in rock-salt order, whose gap may be far from a random alloy's. The layers share an AO plane at one interface and a BO₂ plane at the other, and the barriers are the mean of the two. Those planes leave no charge even where the cations' valences differ, so any electron gas is left out.", "definitions": "The barrier for electrons is the second layer's conduction edge less the first's, and that for holes is the first's valence edge less the second's. Of the four methods, the last is the result, and the only one that the check against measurements speaks of. The substrate only sets the lattice in the plane. Strain is positive under tension, against a lattice that in an alloy is interpolated linearly between calculated ones.", "barriers_from_the_first_layer_into_the_second_eV": {"r²SCAN": {"electrons": -1.657, "holes": -0.291}, "HSE06": {"electrons": -1.699, "holes": -0.337}, "dielectric-dependent hybrid": {"electrons": -1.807, "holes": -0.566}, "that hybrid with spin–orbit coupling": {"electrons": -1.933, "holes": -0.563}}, "calculated_alignment": "straddling (type I)", "layers": [{"material": "SrZr₀.₇₅Hf₀.₂₅O₃", "is_an_ordered_model_of_an_alloy": true, "strains_along_the_cell_vectors_in_the_plane_percent": [0.0, 0.0], "principal_strains_in_the_plane_percent": [0.0, 0.0], "strain_along_the_growth_percent": -0.09, "mean_bonds_A": {"Zr–O": 2.099, "Hf–O": 2.086}, "mean_B_O_B_angles_degrees": {"in the plane": 156.6, "across the plane": 156.0}, "electronic_permittivity_r2scan": 4.2, "share_of_exact_exchange": 0.238, "orbitals_of_the_edges_r2scan": {"valence": {"O 2p": 0.988}, "conduction": {"O 2p": 0.023, "Zr 4d": 0.855, "Hf 5d": 0.12}}, "gap_eV": {"r²SCAN": 4.368, "HSE06": 5.393, "dielectric-dependent hybrid": 6.042, "that hybrid with spin–orbit coupling": 6.032}, "structure_before_relaxing_A": {"symbols": ["O", "O", "O", "O", "O", "O", "O", "O", "O", "O", "O", "O", "Zr", "Zr", "Zr", "Hf", "Sr", "Sr", "Sr", "Sr"], "cell": [[5.804, 0.0, 0.0], [0.0, 5.804, 0.0], [0.0, 0.0, 8.208]], "positions": [[1.3059, 1.5961, -0.205202], [4.2079, 1.3059, 0.205202], [1.5961, 4.4981, -0.205202], [4.4981, 4.2079, 0.205202], [0.290197, 0.0, 2.052], [2.611803, 2.902, 2.052], [1.3059, 1.5961, 4.309202], [4.2079, 1.3059, 3.898798], [1.5961, 4.4981, 4.309202], [4.4981, 4.2079, 3.898798], [-0.290197, 0.0, 6.156], [3.192197, 2.902, 6.156], [0.0, 0.0, 0.0], [2.902, 2.902, 0.0], [0.0, 0.0, 4.104], [2.902, 2.902, 4.104], [2.902, 0.0, 2.052], [0.0, 2.902, 2.052], [2.902, 0.0, 6.156], [0.0, 2.902, 6.156]]}, "structure_after_relaxing_A": {"symbols": ["O", "O", "O", "O", "O", "O", "O", "O", "O", "O", "O", "O", "Zr", "Zr", "Zr", "Hf", "Sr", "Sr", "Sr", "Sr"], "cell": [[5.804, 0.0, 0.0], [0.0, 5.804, 0.0], [0.001182, -0.001475, 8.200839]], "positions": [[1.2423, 1.660645, 7.882617], [4.14312, 1.240503, 0.31573], [1.662062, 4.562022, 7.885109], [4.562881, 4.14188, 0.318221], [0.427132, 0.10149, 2.051352], [2.480198, 2.998995, 2.059331], [1.267858, 1.646367, 4.415874], [4.157323, 1.264463, 3.786809], [1.647859, 4.538062, 4.41403], [4.537324, 4.156158, 3.784964], [5.37805, -0.102965, 6.149487], [3.324984, 2.803531, 6.141507], [0.0, 0.0, 0.0], [2.902, 2.902, 0.0], [0.000591, -0.000737, 4.100419], [2.902591, 2.901263, 4.100419], [2.936451, -0.163901, 2.0568], [-0.033305, 2.739216, 2.056202], [2.86873, 0.162426, 6.144039], [0.034487, 3.06331, 6.144637]]}}, {"material": "KTaO₃", "is_an_ordered_model_of_an_alloy": false, "strains_along_the_cell_vectors_in_the_plane_percent": [2.85, 2.85], "principal_strains_in_the_plane_percent": [2.85, 2.85], "strain_along_the_growth_percent": -0.94, "mean_bonds_A": {"Ta–O": 2.027}, "mean_B_O_B_angles_degrees": {"in the plane": 180.0, "across the plane": 180.0}, "electronic_permittivity_r2scan": 5.01, "share_of_exact_exchange": 0.2, "orbitals_of_the_edges_r2scan": {"valence": {"O 2p": 1.0}, "conduction": {"Ta 5d": 1.0}}, "gap_eV": {"r²SCAN": 2.42, "HSE06": 3.357, "dielectric-dependent hybrid": 3.669, "that hybrid with spin–orbit coupling": 3.536}, "structure_before_relaxing_A": {"symbols": ["O", "O", "O", "O", "O", "O", "O", "O", "O", "O", "O", "O", "Ta", "Ta", "Ta", "Ta", "K", "K", "K", "K"], "cell": [[5.804, 0.0, 0.0], [0.0, 5.804, 0.0], [0.0, 0.0, 7.846437]], "positions": [[1.3059, 1.5961, -0.196171], [4.2079, 1.3059, 0.196171], [1.5961, 4.4981, -0.196171], [4.4981, 4.2079, 0.196171], [0.290185, 0.0, 1.961609], [2.611815, 2.902, 1.961609], [1.3059, 1.5961, 4.119389], [4.2079, 1.3059, 3.727047], [1.5961, 4.4981, 4.119389], [4.4981, 4.2079, 3.727047], [-0.290185, 0.0, 5.884828], [3.192185, 2.902, 5.884828], [0.0, 0.0, 0.0], [2.902, 2.902, 0.0], [0.0, 0.0, 3.923218], [2.902, 2.902, 3.923218], [2.902, 0.0, 1.961609], [0.0, 2.902, 1.961609], [2.902, 0.0, 5.884828], [0.0, 2.902, 5.884828]]}, "structure_after_relaxing_A": {"symbols": ["O", "O", "O", "O", "O", "O", "O", "O", "O", "O", "O", "O", "Ta", "Ta", "Ta", "Ta", "K", "K", "K", "K"], "cell": [[5.804, 0.0, 0.0], [0.0, 5.804, 0.0], [0.0, 0.0, 7.90491]], "positions": [[1.45113, 1.45087, 7.905086], [4.35313, 1.45113, -0.000176], [1.45087, 4.35287, 7.905086], [4.35287, 4.35313, -0.000176], [-0.000102, 9.4e-05, 1.976228], [2.902102, 2.902094, 1.976228], [1.45113, 1.45087, 3.952279], [4.35313, 1.45113, 3.952631], [1.45087, 4.35287, 3.952279], [4.35287, 4.35313, 3.952631], [5.804102, -9.4e-05, 5.928683], [2.901898, 2.901906, 5.928683], [0.0, -0.0, -0.0], [2.902, 2.902, -0.0], [0.0, -0.0, 3.952455], [2.902, 2.902, 3.952455], [2.902187, 0.000255, 1.976228], [-0.000187, 2.902255, 1.976228], [2.901813, -0.000255, 5.928683], [0.000187, 2.901745, 5.928683]]}}], "superlattice": {"thicknesses_A": {"KTaO₃": 21.7, "SrZr₀.₇₅Hf₀.₂₅O₃": 26.7}, "atoms_held": [1, 3, 6, 8, 11, 14, 17, 20, 23, 26, 29, 31, 34, 36, 39, 42, 45, 48, 51, 53, 56, 59, 63, 66, 70, 73, 76, 79, 82, 85, 89, 92, 95, 98, 102, 105, 108, 111, 115, 118], "structure_before_relaxing_A": {"symbols": ["O", "O", "O", "O", "O", "O", "O", "O", "O", "O", "O", "O", "O", "O", "O", "O", "O", "O", "O", "O", "O", "O", "O", "O", "O", "O", "O", "O", "O", "O", "O", "O", "O", "Ta", "Ta", "Ta", "Ta", "Ta", "Ta", "Ta", "Ta", "Ta", "Ta", "Ta", "K", "K", "K", "K", "K", "K", "K", "K", "K", "K", "K", "O", "O", "O", "O", "O", "O", "O", "O", "O", "O", "O", "O", "O", "O", "O", "O", "O", "O", "O", "O", "O", "O", "O", "O", "O", "O", "O", "O", "O", "O", "O", "O", "O", "O", "O", "O", "O", "O", "O", "Zr", "Zr", "Zr", "Zr", "Zr", "Zr", "Zr", "Zr", "Zr", "Zr", "Hf", "Hf", "Hf", "Sr", "Sr", "Sr", "Sr", "Sr", "Sr", "Sr", "Sr", "Sr", "Sr", "Sr", "Sr", "Sr"], "cell": [[5.804, 0.0, 0.0], [0.0, 5.804, 0.0], [0.003842, -0.004794, 48.391229]], "positions": [[1.45113, 1.45087, 0.000176], [1.45113, 1.45087, 7.905086], [1.45113, 1.45087, 15.809996], [4.35313, 1.45113, 7.904734], [4.35313, 1.45113, 15.809644], [1.45087, 4.35287, 0.000176], [1.45087, 4.35287, 7.905086], [1.45087, 4.35287, 15.809996], [4.35287, 4.35313, 7.904734], [4.35287, 4.35313, 15.809644], [5.803898, 9.4e-05, 1.976228], [5.803898, 9.4e-05, 9.881138], [5.803898, 9.4e-05, 17.786048], [2.902102, 2.902094, 1.976228], [2.902102, 2.902094, 9.881138], [2.902102, 2.902094, 17.786048], [1.45113, 1.45087, 3.952279], [1.45113, 1.45087, 11.857189], [1.45113, 1.45087, 19.762099], [4.35313, 1.45113, 3.952631], [4.35313, 1.45113, 11.857541], [4.35313, 1.45113, 19.762451], [1.45087, 4.35287, 3.952279], [1.45087, 4.35287, 11.857189], [1.45087, 4.35287, 19.762099], [4.35287, 4.35313, 3.952631], [4.35287, 4.35313, 11.857541], [4.35287, 4.35313, 19.762451], [5.804102, -9.4e-05, 5.928683], [5.804102, -9.4e-05, 13.833593], [2.901898, 2.901906, 5.928683], [2.901898, 2.901906, 13.833593], [2.901898, 2.901906, 21.738503], [-0.0, 0.0, -0.0], [5.804, 0.0, 7.90491], [5.804, 0.0, 15.80982], [2.902, 2.902, 7.90491], [2.902, 2.902, 15.80982], [5.804, 0.0, 3.952455], [5.804, 0.0, 11.857365], [5.804, 0.0, 19.762275], [2.902, 2.902, 3.952455], [2.902, 2.902, 11.857365], [2.902, 2.902, 19.762275], [2.902187, 0.000255, 1.976228], [2.902187, 0.000255, 9.881138], [2.902187, 0.000255, 17.786048], [5.803813, 2.902255, 1.976228], [5.803813, 2.902255, 9.881138], [5.803813, 2.902255, 17.786048], [2.901813, -0.000255, 5.928683], [2.901813, -0.000255, 13.833593], [5.804187, 2.901745, 5.928683], [5.804187, 2.901745, 13.833593], [5.804187, 2.901745, 21.738503], [1.241414, 1.661751, 23.47049], [1.242596, 1.660276, 31.671329], [1.243778, 1.658801, 39.872168], [4.143416, 1.240134, 24.104442], [4.144598, 1.238659, 32.305281], [4.14578, 1.237184, 40.50612], [4.14312, 1.240503, 0.31573], [1.661176, 4.563128, 23.472982], [1.662358, 4.561653, 31.673821], [1.66354, 4.560178, 39.87466], [4.563177, 4.141511, 24.106933], [4.564359, 4.140036, 32.307772], [4.565541, 4.138561, 40.508611], [4.562881, 4.14188, 0.318221], [0.427428, 0.101121, 25.840064], [0.42861, 0.099646, 34.040903], [0.429792, 0.098171, 42.241742], [2.480494, 2.998626, 25.848043], [2.481676, 2.997151, 34.048882], [2.482858, 2.995676, 42.249721], [1.268154, 1.645998, 28.204586], [1.269336, 1.644523, 36.405425], [1.270518, 1.643048, 44.606264], [4.157619, 1.264094, 27.575521], [4.158801, 1.262619, 35.77636], [4.159983, 1.261144, 43.977199], [1.648155, 4.537693, 28.202742], [1.649337, 4.536218, 36.403581], [1.650519, 4.534743, 44.60442], [4.53762, 4.155789, 27.573676], [4.538802, 4.154314, 35.774515], [4.539984, 4.152839, 43.975354], [5.377164, 5.702141, 21.73736], [5.378346, 5.700666, 29.938199], [5.379528, 5.699191, 38.139038], [5.38071, 5.697716, 46.339877], [3.32528, 2.803162, 29.930219], [3.326462, 2.801687, 38.131058], [3.327644, 2.800212, 46.331897], [5.804296, -0.000369, 23.788712], [5.805478, -0.001844, 31.989551], [5.80666, -0.003319, 40.19039], [2.902296, 2.901631, 23.788712], [2.903478, 2.900156, 31.989551], [2.90466, 2.898681, 40.19039], [2.902, 2.902, 0.0], [5.804887, -0.001106, 27.889131], [5.806069, -0.002581, 36.08997], [5.807251, -0.004056, 44.290809], [2.902887, 2.900894, 27.889131], [2.904069, 2.899419, 36.08997], [2.905251, 2.897944, 44.290809], [2.936747, 5.63973, 25.845512], [2.937929, 5.638255, 34.046351], [2.939111, 5.63678, 42.24719], [5.770991, 2.738847, 25.844914], [5.772173, 2.737372, 34.045753], [5.773355, 2.735897, 42.246592], [2.867844, 0.163532, 21.731912], [2.869026, 0.162057, 29.932751], [2.870208, 0.160582, 38.13359], [2.87139, 0.159107, 46.334429], [0.034783, 3.062941, 29.933349], [0.035965, 3.061466, 38.134188], [0.037147, 3.059991, 46.335027]]}, "structure_after_relaxing_A": {"symbols": ["O", "O", "O", "O", "O", "O", "O", "O", "O", "O", "O", "O", "O", "O", "O", "O", "O", "O", "O", "O", "O", "O", "O", "O", "O", "O", "O", "O", "O", "O", "O", "O", "O", "Ta", "Ta", "Ta", "Ta", "Ta", "Ta", "Ta", "Ta", "Ta", "Ta", "Ta", "K", "K", "K", "K", "K", "K", "K", "K", "K", "K", "K", "O", "O", "O", "O", "O", "O", "O", "O", "O", "O", "O", "O", "O", "O", "O", "O", "O", "O", "O", "O", "O", "O", "O", "O", "O", "O", "O", "O", "O", "O", "O", "O", "O", "O", "O", "O", "O", "O", "O", "Zr", "Zr", "Zr", "Zr", "Zr", "Zr", "Zr", "Zr", "Zr", "Zr", "Hf", "Hf", "Hf", "Sr", "Sr", "Sr", "Sr", "Sr", "Sr", "Sr", "Sr", "Sr", "Sr", "Sr", "Sr", "Sr"], "cell": [[5.804, 0.0, 0.0], [0.0, 5.804, 0.0], [0.003842, -0.004794, 48.391229]], "positions": [[1.392693, 1.415818, -0.267438], [1.45113, 1.45087, 7.905086], [1.426003, 1.419352, 15.800406], [4.35313, 1.45113, 7.904734], [4.329835, 1.480618, 15.819494], [1.403512, 4.404898, -0.273199], [1.45087, 4.35287, 7.905086], [1.426429, 4.381138, 15.796225], [4.35287, 4.35313, 7.904734], [4.329472, 4.322156, 15.816304], [5.89409, -0.003188, 1.956442], [5.803898, 9.4e-05, 9.881138], [5.790761, -0.011081, 17.781497], [2.877803, 2.900053, 2.030604], [2.902102, 2.902094, 9.881138], [2.815884, 2.904341, 17.768365], [1.460315, 1.477653, 3.983018], [1.45113, 1.45087, 11.857189], [1.464776, 1.395053, 19.827487], [4.378084, 1.416231, 3.939108], [4.35313, 1.45113, 11.857541], [4.335804, 1.470402, 19.68769], [1.461553, 4.330483, 3.983546], [1.45087, 4.35287, 11.857189], [1.462586, 4.404473, 19.838628], [4.376977, 4.391585, 3.939323], [4.35287, 4.35313, 11.857541], [4.315867, 4.353823, 19.718708], [5.814043, 0.00052, 5.928563], [5.804102, -9.4e-05, 13.833593], [2.940953, 2.902217, 5.942783], [2.901898, 2.901906, 13.833593], [3.006058, 2.83492, 21.671207], [-0.044484, 0.028687, -0.020194], [5.804, 0.0, 7.90491], [5.968166, -0.002148, 15.8051], [2.902, 2.902, 7.90491], [3.062038, 2.901613, 15.807679], [5.644827, 0.00231, 3.957144], [5.804, 0.0, 11.857365], [5.95253, 0.006571, 19.760758], [2.719028, 2.904939, 3.959525], [2.902, 2.902, 11.857365], [3.073415, 2.912858, 19.74896], [2.84855, 0.013207, 1.991492], [2.902187, 0.000255, 9.881138], [2.988087, 0.003145, 17.74881], [5.730015, 2.912922, 1.994407], [5.803813, 2.902255, 9.881138], [5.899917, 2.902803, 17.771137], [2.859969, 0.001472, 5.949068], [2.901813, -0.000255, 13.833593], [5.749507, 2.902839, 5.947678], [5.804187, 2.901745, 13.833593], [5.863384, 2.932082, 21.76281], [1.293634, 1.632194, 23.692115], [1.242596, 1.660276, 31.671329], [1.241546, 1.659337, 39.877597], [4.176188, 1.244565, 23.979339], [4.144598, 1.238659, 32.305281], [4.141065, 1.232014, 40.504317], [4.392716, 1.414806, -0.010389], [1.759119, 4.629385, 23.549073], [1.662358, 4.561653, 31.673821], [1.665177, 4.562334, 39.877512], [4.563602, 4.16938, 24.071662], [4.564359, 4.140036, 32.307772], [4.570455, 4.133115, 40.50614], [4.382576, 4.403882, -0.023045], [0.385835, 0.044888, 25.84872], [0.42861, 0.099646, 34.040903], [0.408937, 0.094655, 42.242297], [2.529635, 3.020613, 25.858642], [2.481676, 2.997151, 34.048882], [2.499451, 2.998262, 42.241776], [1.272974, 1.646906, 28.18517], [1.269336, 1.644523, 36.405425], [1.205916, 1.69997, 44.544463], [4.158801, 1.257182, 27.573169], [4.158801, 1.262619, 35.77636], [4.123306, 1.22527, 44.032967], [1.657521, 4.537758, 28.213211], [1.649337, 4.536218, 36.403581], [1.702045, 4.590073, 44.550501], [4.562109, 4.137014, 27.608058], [4.538802, 4.154314, 35.774515], [4.570274, 4.121605, 44.044983], [5.580184, 5.802189, 21.660279], [5.379119, 5.707278, 29.94386], [5.379528, 5.699191, 38.139038], [5.531568, 5.768707, 46.364825], [3.328595, 2.79337, 29.93664], [3.326462, 2.801687, 38.131058], [3.202127, 2.827136, 46.318141], [5.866134, -0.027795, 23.807628], [5.805478, -0.001844, 31.989551], [5.80261, -0.004292, 40.184759], [2.895334, 2.896883, 23.821167], [2.903478, 2.900156, 31.989551], [2.907422, 2.898413, 40.18354], [2.885515, 2.937729, -0.027729], [5.80508, -0.003585, 27.898138], [5.806069, -0.002581, 36.08997], [5.824767, -0.016612, 44.283429], [2.917629, 2.90807, 27.899761], [2.904069, 2.899419, 36.08997], [2.879872, 2.884704, 44.279069], [2.943336, 5.666586, 25.800694], [2.937929, 5.638255, 34.046351], [2.932813, 5.632202, 42.253447], [5.792809, 2.745014, 25.829748], [5.772173, 2.737372, 34.045753], [5.774905, 2.730321, 42.256576], [3.000874, 0.082071, 21.76416], [2.870776, 0.164562, 29.931262], [2.870208, 0.160582, 38.13359], [2.907558, 0.081273, 46.376756], [0.039613, 3.062289, 29.925598], [0.035965, 3.061466, 38.134188], [-0.031093, 2.968136, 46.378182]]}}, "run_times": ["r²SCAN relaxation of a strained layer in the DFT code, 4 runs (20 atoms): 20 to 111 s each on 16 vCPUs (AMD EPYC, Intel Xeon).", "r²SCAN bands and permittivity of a strained layer in the DFT code, 2 runs (20 atoms): 87 to 111 s each on 16 vCPUs (AMD EPYC, Intel Xeon).", "r²SCAN, HSE06, dielectric-dependent hybrid and spin–orbit levels of a strained layer in the DFT code, 2 runs (20 atoms): 99 to 284 s each on 16 vCPUs (AMD EPYC, Intel Xeon).", "r²SCAN relaxation of the superlattice (120 atoms): 653 s on 16 vCPUs (Intel Xeon)."]}